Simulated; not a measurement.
{"formula": "TaS5", "space_group": "P2_1/m", "property": "electric field gradients and quadrupole couplings", "method": {"name": "r²SCAN+rVV10", "program": "dft", "known_error": "In our tests on 74 crystals, 83 quadrupole couplings of various elements lay typically 10% from the measured ones, and within 25% four times in five, though small ones can be far off."}, "notes": ["The gradients are for atoms at rest. Vzz is the tensor's principal value of largest size. A coupling is the size of eQVzz/h, for the isotope's tabulated quadrupole moment Q (Stone, IAEA, INDC(NDS)-0833, 2021). A site's number counts its element's sites in the structure's order.", "Spin–orbit coupling is left out, which can move the gradients at and beside Ta. In our tests it moved some heavy elements' by next to nothing, and Bi's in Bi₂Se₃ by over half."], "caution": "Some of these results are doubtful; see the notes after them.", "structure": {"cell": {"a": 3.459, "b": 11.832, "c": 6.506, "beta": 105.35}, "sites": [["Ta", "2e", 0.2309, 0.25, 0.0852], ["S", "2e", 0.5837, 0.25, 0.8077], ["S", "4f", 0.147, 0.0499, 0.9227], ["S", "4f", 0.1451, 0.6628, 0.6651]], "relaxed_in": "r²SCAN+rVV10", "starting_structure": "a calculated one from the Alexandria database"}, "values": {"sites": {"Ta": {"Vzz_1e21_V_per_m2": 4.14, "asymmetry": 0.83, "isotope": "181Ta", "quadrupole_coupling_size_MHz": 317, "highest_NQR_line_MHz": 63.0}, "S1": {"Vzz_1e21_V_per_m2": 3.37, "asymmetry": 0.34, "Vzz_axis": "at 58° to its shortest bond (to Ta)", "isotope": "33S", "quadrupole_coupling_size_MHz": 5.65, "highest_NQR_line_MHz": 2.88}, "S2": {"Vzz_1e21_V_per_m2": -14.3, "asymmetry": 0.99, "isotope": "33S", "quadrupole_coupling_size_MHz": 24.0, "highest_NQR_line_MHz": 13.9}, "S3": {"Vzz_1e21_V_per_m2": 19.3, "asymmetry": 0.17, "Vzz_axis": "towards a neighbouring S", "isotope": "33S", "quadrupole_coupling_size_MHz": 32.4, "highest_NQR_line_MHz": 16.3}}}, "ground_state": {"method": "r²SCAN+rVV10", "program": "dft", "energy_above_hull_meV_per_atom": 101, "magnetic_order": "none"}, "notes_on_the_results": {"notes": ["By Löwdin's projections, S1's p orbital along the axis of Vzz holds 1.42 electrons, and the two across it 1.55 each on average; S2's p orbital along the axis of Vzz holds 1.65 electrons, and the two across it 1.25 each on average; S3's p orbital along the axis of Vzz holds 1.07 electrons, and the two across it 1.57 each on average. These counts move charge from anions to cations, so they compare only between sites with like neighbours, and to about 0.03 electron. In our tests such counts followed large changes of a gradient, but not always those of about 10%.", "At Ta, a coarser mesh of k-points may change the gradient by up to a quarter, or by 0.04 × 10²¹ V/m² where it is small.", "Where the asymmetry is near 1, Vzz's sign and axis say little."]}, "run_times": {"this_property": ["r²SCAN+rVV10 single point with electric field gradients, 2 runs (12 atoms): 16 s (720 k-points) and 48 s (336 k-points) on 16 vCPUs.", "r²SCAN+rVV10 single point (12 atoms, 336 k-points): 22 s on 16 vCPUs (Intel Xeon).", "Together these used 23 vCPU-minutes."]}}